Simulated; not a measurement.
{"formula": "Ca2NiSn3", "space_group": "Fmmm", "property": "electric field gradients and quadrupole couplings", "method": {"name": "r²SCAN", "program": "our DFT code", "known_error": "In our tests on 74 crystals, 83 quadrupole couplings of various elements lay typically 10% from the measured ones, and within 25% four times in five, though small ones can be far off."}, "notes": ["The gradients are for atoms at rest. Vzz is the tensor's principal value of largest size. A coupling is the size of eQVzz/h, for the isotope's tabulated quadrupole moment Q (Stone, IAEA, INDC(NDS)-0833, 2021). A site's number counts its element's sites in the structure's order.", "Spin–orbit coupling is left out, which can move the gradients at and beside Sn. In our tests it moved some heavy elements' by next to nothing, and Bi's in Bi₂Se₃ by over half.", "The gradient at Ni is less sure than the known error says. In our repeats of gradients over 0.3 × 10²¹ V/m² that passed our other checks, our DFT code's and VASP's sizes differed by over a quarter at 17 of 48 sites of Ni and 12 of 44 of Ir, against 4% of all others."], "caution": "Some of these results are doubtful; see the notes after them.", "structure": {"cell": {"a": 9.08, "b": 8.824, "c": 15.766}, "sites": [["Ca", "8f", 0.25, 0.25, 0.25], ["Ca", "8h", 0, 0.2463, 0], ["Ni", "8i", 0, 0, 0.3318], ["Sn", "8i", 0, 0, 0.1772], ["Sn", "16n", 0.2312, 0, 0.4113]], "relaxed_in": "r²SCAN", "starting_structure": "a guess, made by putting other elements into a known structure and scaling its cell"}, "values": {"sites": {"Ca1": {"Vzz_1e21_V_per_m2": 0.47, "asymmetry": 0.03, "Vzz_axis": "along c", "isotope": "43Ca", "quadrupole_coupling_size_MHz": 0.464, "highest_NQR_line_MHz": 0.099}, "Ca2": {"Vzz_1e21_V_per_m2": -0.25, "asymmetry": 0.08, "Vzz_axis": "along c", "isotope": "43Ca", "quadrupole_coupling_size_MHz": 0.242, "highest_NQR_line_MHz": 0.052}, "Ni": {"Vzz_1e21_V_per_m2": -0.7, "asymmetry": 0.39, "isotope": "61Ni", "quadrupole_coupling_size_MHz": 2.75, "highest_NQR_line_MHz": 1.41}, "Sn1": {"Vzz_1e21_V_per_m2": -9.33, "asymmetry": 0.99}, "Sn2": {"Vzz_1e21_V_per_m2": 9.66, "asymmetry": 0.69}}}, "ground_state": {"method": "r²SCAN", "program": "our DFT code", "energy_above_hull_meV_per_atom": 107, "magnetic_order": "none"}, "notes_on_the_results": {"notes": ["At Ni, Sn1 and Sn2, a coarser mesh of k-points may change the gradient by up to a quarter, or by 0.04 × 10²¹ V/m² where it is small.", "Where the asymmetry is near 1, Vzz's sign and axis say little."]}, "run_times": {"this_property": ["Our DFT code, r²SCAN single point with electric field gradients, 2 runs (12 atoms): 14 s (288 k-points) and 41 s (600 k-points) on 16 vCPUs (Intel Xeon)."]}}